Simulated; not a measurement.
{"formula": "GdMn3V4O12", "space_group": "R-3", "property": "effective masses", "method": {"name": "r²SCAN+U without spin–orbit coupling or phonons, as the bare bands' conductivity masses, averaged over each edge's carriers at 300 K", "program": "The DFT code and BoltzTraP2 26.3.1"}, "notes": ["A carrier's mass is the harmonic mean over directions.", "The distance to the next band is the least at one k-point, among the states within 0.1 eV of the edge.", "A density-of-states mass is that of one band with both spins which would hold as many carriers.", "Spin–orbit coupling on its heavy atoms can change the masses markedly.", "The moments are held in their order, which a real crystal may have lost at 300 K. Another order, even of nearly the same energy, can halve or double a heavy mass.", "These masses can depend strongly on the U, and with the same U two codes differed by a quarter in one of our tests. Real carriers in such a crystal may hop as small polarons, which are left out.", "Coordinates of k are in the reciprocal axes of the conventional cell.", "The remaining notes are on the crystal's structure and ground state.", "The crystal's structure is within 0.1 Å of space group Im-3.", "In our tests on oxides, the gap in r²SCAN with a U missed measured ones by 0.5 eV on average, and was about as often too wide as too narrow.", "r²SCAN+U can choose the wrong magnetic order, or give one to a crystal that really has none.", "With a U, an order of the d orbitals can distort a crystal far more than it really does."], "caution": "Some of these results are doubtful; see the notes after them.", "structure": {"cell": {"a": 10.535, "c": 6.441}, "sites": [["Gd", "3a", 0, 0, 0], ["Mn", "9e", 0.5, 0, 0], ["V", "3b", 0, 0, 0.5], ["V", "9d", 0.5, 0, 0.5], ["O", "18f", 0.0158, 0.1588, 0.6824], ["O", "18f", 0.0442, 0.2627, 0.0828]], "relaxed_in": "r²SCAN+U (U = 1.7 eV on Mn and 1 eV on V)", "starting_structure": "a calculated one from the Open Quantum Materials Database"}, "values": {"electron_mass_mₑ": 2.4, "electron_masses_by_direction_mₑ": {"in the ab plane": 2.6, "along c": 2.0}, "electron_density_of_states_mass_mₑ": 3.0, "effective_density_of_conduction_states_at_300_K_per_cm3": 1.3e+20, "conduction_bottom_at": "near k = (0.03, 0.93, 0.47)", "distance_to_the_next_conduction_band_of_its_spin_eV": 0.0, "distance_to_the_conduction_bottom_of_the_other_spin_eV": 0.87, "hole_mass_mₑ": 8.0, "hole_masses_by_direction_mₑ": {"in the ab plane": 9.2, "along c": 6.3}, "hole_density_of_states_mass_mₑ": 11, "effective_density_of_valence_states_at_300_K_per_cm3": 8.7e+20, "valence_top_at": "near k = (0.03, 0.93, 0.47)", "distance_to_the_next_valence_band_of_its_spin_eV": 0.0, "distance_to_the_valence_top_of_the_other_spin_eV": 2.5}, "ground_state": {"method": "r²SCAN+U", "program": "dft", "energy_above_hull_meV_per_atom": 40, "magnetic_order": "ferromagnetic"}, "notes_on_the_results": {"notes": ["Two bands of one spin meet at the valence top.", "The gap of these bands, 0.45 eV, is well under HSE06's, 1.56, but HSE06 can overstate the gaps of such compounds, so either may be the nearer.", "The real crystal may be a metal, without these band edges.", "The remaining notes are on the crystal's structure and ground state.", "The crystal's relaxation began in space group Im-3 with 20 atoms in the primitive cell, and didn't keep that symmetry."], "on_the_method": {"known_error": "We have no test on magnets or on bands as narrow as its holes', whose masses depend strongly on the functional and the U, and whose real carriers often hop as small polarons."}}, "run_times": {"this_property": ["r²SCAN+U single point with band energies, 7 runs (20 atoms, 6×6×6 k-mesh, spin-polarised): from 14 s (bands at 3 k-points) to 53 s (bands at 320 k-points) on 16 vCPUs (AMD EPYC), summing to 4.3 min.", "BoltzTraP2, band interpolation and Boltzmann transport (20 atoms, 10 bands, 564 irreducible k-points): 23 s on 4 vCPUs (AMD EPYC).", "Together these used 70 vCPU-minutes."]}}